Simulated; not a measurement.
{"formula": "Ta2NbV", "space_group": "P4/mmm", "property": "electric field gradients and quadrupole couplings", "method": {"name": "r²SCAN", "program": "dft", "known_error": "In our tests on 74 crystals, none a known magnet or with a U, 83 quadrupole couplings lay typically 10% from the measured ones, but small ones can be far off, and in four salts with nearly degenerate d orbitals Fe's Mössbauer splittings were mostly 1.6 to 3 times too large."}, "notes": ["The gradients are for atoms at rest. Vzz is the tensor's principal value of largest size. A coupling is the size of eQVzz/h, for the isotope's tabulated quadrupole moment Q (Stone, IAEA, INDC(NDS)-0833, 2021).", "Spin–orbit coupling is left out, which can move the gradients at and beside Ta. In our tests it moved some heavy elements' by next to nothing, and Bi's in Bi₂Se₃ by over half.", "The gradients are those of the magnetic state, whose order, uneven filling of the orbitals or slight distortion can give a site a gradient or an asymmetry that the structure's symmetry forbids. Where it makes a site's atoms differ, the largest is given. An NQR line leaves out the hyperfine field of that order, which would split it.", "The remaining notes are on the crystal's structure and ground state.", "r²SCAN can give a metal moments that are too large, or that the real one lacks, and can choose the wrong order."], "caution": "Some of these results are doubtful; see the notes after them.", "structure": {"cell": {"a": 3.268, "c": 6.411}, "sites": [["Ta", "2g", 0, 0, 0.2595], ["Nb", "1c", 0.5, 0.5, 0], ["V", "1d", 0.5, 0.5, 0.5]], "relaxed_in": "r²SCAN", "starting_structure": "a calculated one from the Alexandria database"}, "values": {"sites": {"Ta": {"Vzz_1e21_V_per_m2": -0.46, "asymmetry": 0.0, "isotope": "181Ta", "quadrupole_coupling_size_MHz": 35.6, "highest_NQR_line_MHz": 7.63}, "Nb": {"Vzz_1e21_V_per_m2": -1.95, "asymmetry": 0.0, "Vzz_axis": "along c", "isotope": "93Nb", "quadrupole_coupling_size_MHz": 15.1, "highest_NQR_line_MHz": 2.52}, "V": {"Vzz_1e21_V_per_m2": -0.51, "asymmetry": 0.0, "isotope": "51V", "quadrupole_coupling_size_MHz": 0.644, "highest_NQR_line_MHz": 0.138}}}, "ground_state": {"method": "r²SCAN", "program": "dft", "energy_above_hull_meV_per_atom": 63, "magnetic_order": "antiferromagnetic"}, "notes_on_the_results": {"notes": ["By Löwdin's projections, Nb's d orbitals hold 4.48 electrons, and dxy + dx²−y² − (dxz + dyz)/2 − dz² is +0.02, with z along the axis of Vzz. These counts move charge from anions to cations, so they compare only between sites with like neighbours, and to about 0.03 electron. A positive imbalance makes Vzz more positive, but uneven p orbitals, which aren't counted, often outweigh it.", "At Ta and V, a coarser mesh of k-points may change the gradient by up to a quarter, or by 0.04 × 10²¹ V/m² where it is small."]}, "run_times": {"this_property": ["r²SCAN single point with electric field gradients, 2 runs (8 atoms, spin-polarised): 32 s (1,600 k-points) and 43 s (3,087 k-points) on 16 vCPUs (Intel Xeon).", "r²SCAN single point (8 atoms, 800 k-points, spin-polarised): 64 s on 4 vCPUs (Intel Xeon).", "Together these used 24 vCPU-minutes."]}}